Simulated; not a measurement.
{"formula": "Sc3Ga2Al", "space_group": "P4/mmm", "property": "orbital make-up of the electronic states", "method": {"name": "r²SCAN, with Löwdin's projections of the states", "program": "our DFT code", "known_error": "In our tests on 61 crystals, our DFT code and VASP agreed within 0.05 eV on a centre and 1 point on a share nine times in ten, but another choice of orbitals often changes a share by 10 to 60% of itself, and typically moves a centre by 0.1 eV, or by 0.3 for an early metal's d and 0.7 for a metal's p."}, "notes": ["Our DFT code projects the states on free atoms' orbitals, made orthogonal by Löwdin's method, and our own script averages over energy, so counts and shares are approximate.", "A shell's centre is the mean energy of the middle 80% of its filled states, over all its element's atoms, and its marks are the means around their 10% and 90% points. Its count includes its share of the bonds, so a formally empty shell has one too.", "Energies are from the Fermi level, and states are counted down to −17 eV. A shell may have gaps between its marks, so its centre is a mean and needn't be a level. Weight in a distant band can pull a mark far out, and the centre too.", "Densities of states are of both spins, and are converged to about 5%, except beside narrow peaks and in dips. Those at the Fermi level are averaged over about 0.1 eV, so beside a steep edge they take in its tail.", "The rest of the states lies in shells that aren't named, such as most elements' outer s, or in no orbital, as between the atoms. Most metals' empty p shells aren't projected on, so their neighbours' counts and shares take in part of that weight.", "The d shell of Sc is wide enough to take in part of the neighbours' states, so its weight in the filled states and at the Fermi level can be too high."], "values": {"filled_shells": {"Sc 3d": {"electrons_per_atom": 2.0, "centre_eV": -1.99, "lower_mark_eV": -5.6, "upper_mark_eV": -0.3}, "Ga 4s": {"electrons_per_atom": 1.2, "centre_eV": -6.85, "lower_mark_eV": -8.6, "upper_mark_eV": -3.8}, "Ga 4p": {"electrons_per_atom": 2.4, "centre_eV": -2.79, "lower_mark_eV": -6.4, "upper_mark_eV": -1.0}, "Al 3p": {"electrons_per_atom": 2.3, "centre_eV": -2.81, "lower_mark_eV": -6.1, "upper_mark_eV": -1.1}}, "states_at_the_fermi_level_per_eV_per_atom": 0.41, "mean_states_per_eV_per_atom_in_ranges_from_the_fermi_level": {"−1.5 to 0 eV": 0.46, "−0.3 to 0 eV": 0.39, "0 to 0.3 eV": 0.48, "0 to 1.5 eV": 1.11}, "shares_at_the_fermi_level_percent": {"Sc 3d": 71, "Ga 4p": 11, "Al 3p": 5, "Ga 4s": 4, "the rest": 10}, "states_at_the_fermi_level_per_eV_per_atom_of_its_element": {"Sc 3d": 0.58, "Ga 4s": 0.045, "Ga 4p": 0.13, "Al 3p": 0.11}}, "structure": {"cell": {"a": 3.343, "c": 10.093}, "sites": [["Sc", "1a", 0, 0, 0], ["Sc", "2g", 0, 0, 0.3295], ["Ga", "2h", 0.5, 0.5, 0.166], ["Al", "1d", 0.5, 0.5, 0.5]], "relaxed_in": "r²SCAN", "starting_structure": "a calculated one from the Alexandria database"}, "ground_state": {"method": "r²SCAN", "program": "our DFT code", "energy_above_hull_meV_per_atom": 55, "magnetic_order": "none"}, "notes_on_the_results": {"notes": ["Within 1.5 eV of the Fermi level the density of states, per eV and atom and averaged over about 0.1 eV, is highest (1.59) at +0.85 eV. Within 1.5 eV of the Fermi level it is lowest (0.37) at −0.10 eV."]}, "run_times": {"this_property": ["Our DFT code, r²SCAN single point with density of states (6 atoms, 484 k-points, 2,800-point k-mesh for the density of states): 25 s on 4 vCPUs (AMD EPYC)."]}}